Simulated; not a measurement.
{"formula": "Ti3MoZn2", "space_group": "Cmmm", "property": "optical response and colour of a metal", "method": {"name": "r²SCAN", "program": "dft", "known_error": "In our tests on 21 metals, its reflectance near 633 nm missed the measured one by 4 percentage points in the median, but by 19 to 28 in copper, TiN and AuAl₂, and in an earlier test by 38 in VN."}, "notes": ["The spectrum is that of independent particles, without local fields or spin–orbit coupling. The free electrons' damping isn't calculated, but taken as 0.1 eV. The transitions between bands are smeared by 0.1 eV, and their lifetimes, which would smooth peaks and dips, are left out.", "A reflectance is a flat surface's at normal incidence, and the colour is that of its mirror reflection in daylight. They and ε are means over polarisations. The film is free-standing and has that mean ε, and the sunlight is AM1.5G. The sphere is far smaller than the wavelength, and a value for a range is a mean over photon energy.", "The lowest plasmon is taken as the first energy at which ε₁ rises through zero with an ε₂ under 2, or under 5 if that zero is sharp. The strongest peak of energy loss can lie far higher. Over 8 eV ε₁ often grazes zero, so the plasmon can be many eV wide, and another zero could have counted. Its energy hasn't been tested against measurement."], "caution": "The crystal's structure or ground state is in some doubt; see the notes after the results.", "structure": {"cell": {"a": 4.465, "b": 13.435, "c": 6.203}, "sites": [["Ti", "4k", 0, 0, 0.2465], ["Ti", "8n", 0, 0.3306, 0.2407], ["Mo", "4i", 0, 0.1622, 0], ["Zn", "2b", 0.5, 0, 0], ["Zn", "2c", 0.5, 0, 0.5], ["Zn", "4j", 0, 0.1661, 0.5]], "relaxed_in": "r²SCAN", "starting_structure": "a guess, made by putting other elements into another crystal's structure, and relaxing or resizing it with learned potentials"}, "values": {"unscreened_plasma_energy_of_free_electrons_eV": 2.56, "least_unscreened_plasma_energy_over_polarisations_eV": 2.2, "polarisation_of_plasmon_and_onset": "along c", "lowest_plasmon_eV": 15.07, "interband_onset_eV": null, "reflectance_percent": {"450 nm": 56, "550 nm": 53, "633 nm": 55, "650 nm": 55}, "permittivity_at_633_nm": {"ε1": 5.4, "ε2": 25}, "interband_ε2": {"0.5 eV": 61, "0.75 eV": 42, "1 eV": 33, "1.25 eV": 27, "1.5 eV": 28, "2 eV": 25, "3 eV": 19, "5 eV": 7.8}, "colour_CIELAB": {"L*": 78, "a*": 1, "b*": -1, "C*": 2}, "sunlight_absorbed_by_an_opaque_piece_percent": 43, "daylight_through_a_10_nm_film_percent": 18, "width_of_hyperbolic_range_eV": 0.0, "absorption_of_a_small_sphere_in_water_um2_per_um3": {"400 to 700 nm": 11, "700 to 1350 nm": 4.4}, "mean_interband_ε2_from_800_to_2500_nm": 36}, "ground_state": {"method": "r²SCAN", "program": "dft", "energy_above_hull_meV_per_atom": 2, "magnetic_order": "none"}, "notes_on_the_results": {"notes": ["The free electrons' plasma energy is 2.56 eV (2.7 along a, 2.2 along b and 2.8 along c). The plasmon is given for light polarised along c, where the crystal conducts best. That polarisation's ε₁ first rises through zero at 0.90 eV, but with an ε₂ of 28 that is too damped to count as a plasmon. The lowest zero that is sharp, or has little loss, is the plasmon at 15.07 eV.", "For light polarised along c, the ε₂ of the transitions between bands is already over 1 at 0.3 eV, the lowest energy that is looked at, so no onset is given. A clear window, in which it stays under 1 just above the plasmon, is looked for only where the plasmon lies under 5 eV.", "The absorption of a small sphere of it in water has no strong, clear peak between 0.5 and 5 eV, but rises to 68 μm² per μm³ by 5 eV. The sphere's plasmon needs ε₁ near −3.5 and a small ε₂.", "From 2.49 eV to 2.92 eV, ε₁ is negative for one polarisation and positive for another, and that is the widest of several such stretches. But to count as hyperbolic it has to be larger in size than ε₂ in both, and no such range is 0.05 eV wide. Within that stretch it comes nearest at 2.70 eV, where ε is −1.7 + 24i along a, −0.51 + 20i along b and 1.6 + 23i along c.", "The remaining notes are on the crystal's structure and ground state.", "Learned potentials relaxed some other structures of this formula and put them higher, and DFT didn't calculate them, so one may still be lower."]}, "run_times": {"this_property": ["r²SCAN single point with independent-particle optics (12 atoms, 320 k-points, 80-point k-mesh for the optics, 173 bands, k·p interpolation between the k-points): 2.2 min on 4 vCPUs (AMD EPYC)."]}}